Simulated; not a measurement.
{"formula": "KCe2Se4", "space_group": "Imma", "property": "orbital make-up of the electronic states", "method": {"name": "r²SCAN+rVV10, with Löwdin's projections of the states", "program": "our DFT code", "known_error": "In our tests on 61 crystals, our DFT code and VASP agreed within 0.05 eV on a centre and 1 point on a share nine times in ten, but another choice of orbitals often changes a share by 10 to 60% of itself, and typically moves a centre by 0.1 eV, or by 0.3 for an early metal's d and 0.7 for a metal's p."}, "notes": ["Our DFT code projects the states on free atoms' orbitals, made orthogonal by Löwdin's method, and our own script averages over energy, so counts and shares are approximate.", "A shell's centre is the mean energy of the middle 80% of its filled states, over all its element's atoms, and its marks are the means around their 10% and 90% points. Its count includes its share of the bonds, so a formally empty shell has one too.", "Energies are from the Fermi level, and states are counted down to −12 eV, or −17 for K 3p, Ce 5d and Se 4p. A shell may have gaps between its marks, so its centre is a mean and needn't be a level. Weight in a distant band can pull a mark far out, and the centre too.", "Densities of states are of both spins, and are converged to about 5%, except beside narrow peaks and in dips. Those at the Fermi level are averaged over about 0.1 eV, so beside a steep edge they take in its tail.", "The empty d shell of K isn't projected on, though those of Ca, Sr and Ba are. So the other atoms' figures take in part of that weight, and can read up to about a fifth higher than they would beside one of those three.", "Most metals' empty p shells aren't projected on, so their neighbours' counts and shares take in part of that weight.", "The d shell of Ce is wide enough to take in part of the neighbours' states, so its weight in the filled states and at the Fermi level can be too high.", "These states are calculated without spin–orbit coupling, which would split Ce 4f and Se 4p.", "The remaining notes are on the crystal's structure and ground state.", "r²SCAN leaves the 4f electron of trivalent Ce at the Fermi level, which can make an insulator a metal. A partly filled 4f shell has several states in r²SCAN, and a calculation can end in one that is up to 0.1 eV per atom above the lowest.", "r²SCAN+rVV10 can give a metal moments that are too large, or that the real one lacks, and can choose the wrong order."], "caution": "The crystal's structure or ground state is in some doubt; see the notes after the results.", "structure": {"cell": {"a": 8.654, "b": 8.737, "c": 12.256}, "sites": [["K", "4c", 0.25, 0.25, 0.25], ["Ce", "4a", 0, 0, 0], ["Ce", "4d", 0.25, 0.25, 0.75], ["Se", "8h", 0, 0.0242, 0.7631], ["Se", "8i", 0.2211, 0.25, 0.9877]], "relaxed_in": "r²SCAN+rVV10", "starting_structure": "a calculated one from the Alexandria database"}, "values": {"filled_shells": {"K 3p": {"electrons_per_atom": 6.0, "centre_eV": -13.53, "lower_mark_eV": -13.6, "upper_mark_eV": -13.2}, "Ce 5d": {"electrons_per_atom": 1.9, "centre_eV": null, "lower_mark_eV": null, "upper_mark_eV": -1.7}, "Ce 4f": {"electrons_per_atom": 1.1, "centre_eV": -0.72, "lower_mark_eV": -1.9, "upper_mark_eV": 0.0}, "Se 4p": {"electrons_per_atom": 4.6, "centre_eV": -2.05, "lower_mark_eV": -3.0, "upper_mark_eV": -1.2}}, "states_at_the_fermi_level_per_eV_per_atom": 1.52, "mean_states_per_eV_per_atom_in_ranges_from_the_fermi_level": {"−1.5 to 0 eV": 0.66, "−0.3 to 0 eV": 0.48, "0 to 0.3 eV": 0.48, "0 to 1.5 eV": 2.17}, "shares_at_the_fermi_level_percent": {"Ce 4f": 99}, "states_at_the_fermi_level_per_eV_per_atom_of_its_element": {"Ce 5d": 0.012, "Ce 4f": 5.28, "Se 4p": 0.006}}, "ground_state": {"method": "r²SCAN+rVV10", "program": "our DFT code", "energy_above_hull_meV_per_atom": 96, "magnetic_order": "ferromagnetic", "kind_of_order_is_decided_in_this_method": false}, "notes_on_the_results": {"notes": ["Part of Ce 5d lies far down, among the s bands, which pull its lower mark down to −11.1 eV, and can pull its centre too, which comes out at −3.23 eV, so neither is given as a value.", "Within 1.5 eV of the Fermi level the density of states, per eV and atom and averaged over about 0.1 eV, is highest (5.27) at +0.95 eV. It stays above half of that from +0.83 to +1.13 eV. Unaveraged, it is under 0.002, as in a gap or a very light band, from about −0.88 to −0.08 eV.", "The remaining notes are on the crystal's structure and ground state.", "The magnetic order is undecided, since the lowest states are too close to rank with confidence."]}, "run_times": {"this_property": ["Our DFT code, r²SCAN+rVV10 single point with density of states (14 atoms, 5×5×5 k-mesh, 10×10×10 k-mesh for the density of states, spin-polarised): 6.8 min on 16 vCPUs (Intel Xeon)."]}}